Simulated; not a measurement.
{"formula": "NaAgTcCl6", "space_group": "P-31c", "property": "refractive index and optical absorption", "method": {"name": "r²SCAN by independent particles, moved to HSE06's gap, without excitons, local fields, phonons or spin–orbit coupling", "program": "dft", "known_error": "We have no test on magnets, and in our tests on 54 other crystals with direct gaps over 1.2 eV, it missed the refractive index measured below the gap by 3% on average."}, "notes": ["In a magnet one shift for all transitions is crude, and those within an ion's own shell, which colour many such crystals, are missing.", "The onsets share the error of HSE06's gap. In our one test on a magnet of a 4d or 5d metal HSE06's gap was about 2 eV wider than the measured one, and in 44 magnetic insulators of 3d metals it missed by 0.7 eV on average.", "The remaining notes are on the crystal's structure and ground state.", "r²SCAN can choose the wrong magnetic order, or give one to a crystal that really has none."], "caution": "Some of these results are doubtful; see the notes after them.", "structure": {"cell": {"a": 6.592, "c": 11.436}, "sites": [["Na", "2c", "1/3", "2/3", 0.25], ["Ag", "2b", 0, 0, 0], ["Tc", "2d", "2/3", "1/3", 0.25], ["Cl", "12i", 0.0421, 0.3719, 0.6294]], "relaxed_in": "r²SCAN", "starting_structure": "a calculated one from the Alexandria database"}, "values": {"refractive_index_at_long_wavelengths": 2.06, "electronic_permittivity": 4.25, "refractive_index_at_589_nm": 2.2, "refractive_index_at_589_nm_by_polarisation": {"across c": 2.19, "along c": 2.22}, "birefringence_at_long_wavelengths": 0.023, "birefringence_at_589_nm": 0.037, "abbe_number": 8.0, "onset_of_direct_absorption_at_1_per_μm_eV": 2.9, "onset_above_band_gap_eV": 0.13, "onset_of_direct_absorption_at_10_per_μm_eV": 3.01, "direct_absorption_at_589_nm_per_μm": 0, "efficiency_of_an_ideal_solar_cell_0.5_μm_thick_by_direct_absorption_percent": 5.8}, "ground_state": {"method": "r²SCAN", "program": "dft", "energy_above_hull_meV_per_atom": 14, "magnetic_order": "antiferromagnetic"}, "notes_on_the_results": {"notes": ["Every transition is moved up by 1.08 eV, which makes the least direct gap 2.83 eV, as in HSE06. The band gap in HSE06 is 2.76 eV, and without phonons nothing is absorbed between the two.", "The transition across r²SCAN's least direct gap is forbidden or nearly so: its Kane energy 2|p|²/m is under 0.01 eV. The first transition at that point whose mean Kane energy is 1 eV or more lies 2.02 eV higher.", "The polarisations' onsets lie close together: their spread, from where one reaches 1 per μm to where all do, is 0.05 eV.", "Up to 10 eV, the mean ε₂, smoothed by 0.1 eV, has peaks of 3.5 at 3.8 eV, 4.6 at 4.8 eV and 3.1 at 7.0 eV.", "Sunlight (AM1.5G) offers 3.4 mA/cm² above the band gap of 2.76 eV, of which a film 500 nm thick on a mirror, with no reflection at its front, absorbs 2.6 by direct transitions. With only the radiative loss of a perfect absorber with that gap, a film's efficiency would be 5.8%.", "The order of its spins splits polarisations that the given structure makes alike, so the spread of the onsets is unsure, and the birefringence may owe something to that order.", "The remaining notes are on the crystal's structure and ground state.", "Without a U, the gap in r²SCAN of a compound with moments on an open d shell can be several times too narrow."]}, "run_times": {"this_property": ["HSE06 single point with band energies (36 atoms, 8 k-points, bands at 6 k-points, spin-polarised): 3.1 min on 32 vCPUs (Intel Xeon).", "r²SCAN single point with independent-particle optics (36 atoms, 72 k-points, 348 bands, k·p interpolation between the k-points, spin-polarised): 4.2 min on 16 vCPUs (AMD EPYC).", "r²SCAN single point with independent-particle optics (36 atoms, 72 k-points, 1 k-point for the optics, 81 empty bands, spin-polarised): 61 s on 16 vCPUs (AMD EPYC).", "Together these used 3.1 vCPU-hours."]}}